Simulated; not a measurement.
{"formula": "K3GaTe3", "space_group": "P2_1/c", "property": "orbital make-up of the electronic states", "method": {"name": "r²SCAN+rVV10, with Löwdin's projections of the states", "program": "our DFT code", "known_error": "In our tests on 61 crystals, our DFT code and VASP agreed within 0.05 eV on a centre and 1 point on a share nine times in ten, but another choice of orbitals often changes a share by 10 to 60% of itself, and typically moves a centre by 0.1 eV, or by 0.3 for an early metal's d and 0.7 for a metal's p."}, "notes": ["Our DFT code projects the states on free atoms' orbitals, made orthogonal by Löwdin's method, and our own script averages over energy, so counts and shares are approximate.", "A shell's centre is the mean energy of the middle 80% of its filled states, over all its element's atoms, and its marks are the means around their 10% and 90% points. Its count includes its share of the bonds, so a formally empty shell has one too.", "Energies are from the valence-band top, and states are counted down to −17 eV. A shell may have gaps between its marks, so its centre is a mean and needn't be a level. Weight in a distant band can pull a mark far out, and the centre too.", "The shares of the highest filled and the lowest empty state are means over any states that are degenerate with them. Those within 0.3 eV can differ, since a flatter band nearby can outweigh that state.", "The rest of the states lies in shells that aren't named, such as most elements' outer s, or in no orbital, as between the atoms. Most metals' empty p shells aren't projected on, so their neighbours' counts and shares take in part of that weight.", "These states are calculated without spin–orbit coupling, which would split Te 5p.", "The remaining notes are on the crystal's structure and ground state.", "The gap in r²SCAN+rVV10 is typically 20 to 30% too narrow, by our tests.", "With spin–orbit coupling a gap in r²SCAN+rVV10 is usually too narrow, so it needn't be nearer the real one than the gap without."], "caution": "The crystal's structure or ground state is in some doubt; see the notes after the results.", "structure": {"cell": {"a": 8.566, "b": 13.507, "c": 11.19, "beta": 127.26}, "sites": [["K", "4e", 0.1214, 0.1876, 0.4106], ["K", "4e", 0.3357, 0.5948, 0.1012], ["K", "4e", 0.3585, 0.6117, 0.5241], ["Ga", "4e", 0.066, 0.5659, 0.6664], ["Te", "4e", 0.1354, 0.0596, 0.7309], ["Te", "4e", 0.1656, 0.1116, 0.13], ["Te", "4e", 0.3604, 0.6888, 0.8177]], "relaxed_in": "r²SCAN+rVV10", "starting_structure": "a calculated one from the Materials Project"}, "values": {"filled_shells": {"K 3p": {"electrons_per_atom": 6.0, "centre_eV": -13.73, "lower_mark_eV": -13.9, "upper_mark_eV": -13.6}, "Ga 4s": {"electrons_per_atom": 1.1, "centre_eV": -6.43, "lower_mark_eV": -11.0, "upper_mark_eV": -4.9}, "Ga 4p": {"electrons_per_atom": 2.0, "centre_eV": null, "lower_mark_eV": null, "upper_mark_eV": -1.5}, "Te 5s": {"electrons_per_atom": 1.7, "centre_eV": -9.88, "lower_mark_eV": -10.8, "upper_mark_eV": -7.3}, "Te 5p": {"electrons_per_atom": 4.8, "centre_eV": -1.15, "lower_mark_eV": -3.3, "upper_mark_eV": -0.2}}, "shares_within_0.3_eV_of_the_valence_band_top_percent": {"Te 5p": 96, "the rest": 3}, "shares_within_0.3_eV_of_the_conduction_band_bottom_percent": {"Te 5p": 41, "Ga 4s": 34, "Ga 4p": 5, "Te 5s": 1, "the rest": 19}, "shares_of_the_highest_filled_state_percent": {"Te 5p": 98, "the rest": 2}, "shares_of_the_lowest_empty_state_percent": {"Te 5p": 38, "Ga 4s": 36, "Ga 4p": 3, "Te 5s": 1, "the rest": 22}}, "ground_state": {"method": "r²SCAN+rVV10", "program": "our DFT code", "energy_above_hull_meV_per_atom": 5, "magnetic_order": "none"}, "notes_on_the_results": {"notes": ["Part of Ga 4p lies far down, among the s bands, which pull its lower mark down to −10.1 eV, and can pull its centre too, which comes out at −4.18 eV, so neither is given as a value.", "The highest energy at which K 3p holds most of the states is −13.55 eV, and the next band begins 2.40 eV above that.", "The remaining notes are on the crystal's structure and ground state.", "The crystal lies 5 meV per atom above another structure of this formula, one from Alexandria in space group Cmce.", "The ground state's band edges weren't searched for again with spin–orbit coupling, so its gap with that may be too wide."]}, "run_times": {"this_property": ["Our DFT code, r²SCAN+rVV10 single point with density of states (28 atoms, 3×3×3 k-mesh, 196-point k-mesh for the density of states): 2.5 min on 16 vCPUs (AMD EPYC)."]}}